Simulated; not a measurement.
{"material": "amorphous SiO₂/largely crystalline HfO₂ with an oxide layer of Ta, at 10.9×10¹⁴ cations/cm²", "family": "thinner and thicker dipole layers between amorphous silica and largely crystalline hafnia", "design": {"dopant": "Ta", "codopant": null, "share": 50, "cations": 12}, "added_cations_1e14_per_cm2": {"Ta": 10.88}, "method": "Learned potentials made this structure. NEP89 quenched the two films, and PET-MAD relaxed them, and then, with every mass set to 25 u, melted the middle of the stack at 5000 K, held it at 3200 K for 4.5 ps, cooled it to 1400 K in 9 ps and then to 100 K, and relaxed it. r²SCAN at 500 eV (PAW, Γ point, dipole correction) then relaxed it for up to 12 steps, towards 0.12 eV/Å. Atoms tagged 0 stayed where the potentials put them, and those tagged 2 moved as one body. The undoped stacks' and crystalline oxides' values were calculated beforehand in the DFT code, with the same PAW files. A threshold shift is the vacuum step of a blank, which is the same stack with a layer of HfO₂, less this stack's. The blank's layer has as many cations as this one. What HSE06 adds to the blank is taken from a blank with eight. No cell was tested for whether bonds still join the silica to the hafnia.", "check_against_measurements": "At this dose the method failed its check. With La, Al and Y, mean shifts from the blank were 0.37 V off, where predicting no shift gives 0.29, though the three came out in the measured order. From the stack with no layer, which wasn't the check's zero, they were 0.20 V off. The measured values were interpolated or scaled from other doses, and the other elements and quantities are unchecked at this one. Measured with Ta alone, in other stacks: about +0.1 V from a cap of unknown dose (Sato et al., VLSI Symposium 2008).", "limits": "There is no silicon channel, gate metal or fixed charge, and the layer was put at the interface by hand. The potentials have no explicit long-range electrostatics. PET-MAD's energies favour large dipoles more than r²SCAN's do, so it probably exaggerates differences between layers. The slab's free faces can set its gap. The melt's height is fixed by an assumed volume for each oxide, which the added thickness mostly repeats.", "note": "This is one small glass. Its step scatters from glass to glass by 0.6 to 1.2 V, depending on the layer, so only the mean of many is a prediction. A state's shares are as the DFT code divides it among the atoms, and another division would give other shares.", "zero_of_the_shifts": "The blank only adds HfO₂ to HfO₂, which should shift nothing, yet its vacuum step lies 0.41 ± 0.05 V from that of the stack with no layer, for an unknown cause. So the zero of these shifts is unsure by about that much, and those from the blank were mostly more negative than the measured ones. This layer's mean shift is negative from the blank and positive from the stack with no layer, so the calculation doesn't show which way it moves a threshold.", "threshold_shift_of_all_cells_V": {"mean": -0.365, "standard_error": 0.061, "cells": 128, "mean_from_the_stack_with_no_layer": 0.045}, "r2SCAN": {"vacuum_step_hafnia_less_silica_eV": -1.496, "slab_gap_eV": 3.97, "highest_filled_state_shares": {"O": 0.95, "Si": 0.0, "Hf": 0.05, "Ta": 0.0}, "lowest_empty_state_shares": {"O": 0.34, "Si": 0.0, "Hf": 0.05, "Ta": 0.61}, "threshold_shift_V": 0.439, "largest_force_left_eV_per_angstrom": 0.106, "dopants": {"Ta": {"effective_coordination_number": 4.89, "oxygen_bond_angstrom": 1.924, "share_of_its_oxygens_on_Si": 0.18, "share_of_its_oxygens_on_Hf": 0.5}}, "Si_O_Si_bridges": 44, "oxygens_on_one_Si": 8, "O_O_bonds": 0}, "structure_from_the_learned_potentials": {"cell_angstrom": [10.5, 10.5, 31.0], "elements": "O Si O O Si O O O Si O O O Si Si O O Si O O Si Si Si O O O O O O O Si Si O O Si O Si Si O Si O O O O O O O Si O O Si O Si O Si O Si O O O Si O O O Si O O Si Si O O O O O O Hf O O Hf O Hf O Hf O O Hf O O O O O O Hf O O Hf Hf O O Hf O Hf O O O O O O Hf Hf Hf O Hf O Hf Hf O Hf O O O O Hf O O O Hf Hf O O Hf O O O Hf O O Hf O O O Hf O O O O Ta O O O Ta O O O Ta Ta Ta O O O Ta O Ta O Ta O O Ta O O O O O O O O O O Ta O O O O O Ta Ta O", "tags": "111010011110011110000000011011011100110100001000111110100110100100001011222122221211212122112121111122112111112221121122112212211222121112221221111111111111111111111111111111111111111111", "positions_angstrom": [[7.704, 4.944, 12.602], [9.619, 9.584, 11.939], [5.98, 6.176, 8.974], [5.727, 4.44, 7.17], [2.881, 8.134, 10.866], [9.86, 3.636, 5.77], [4.069, 10.345, 7.509], [7.533, 7.898, 10.265], [0.464, 1.717, 11.652], [6.826, 3.752, 9.452], [2.579, 7.324, 12.252], [3.89, 1.062, 5.166], [5.192, 7.603, 5.954], [6.074, 0.774, 11.856], [1.008, 5.111, 10.144], [3.239, 5.718, 8.912], [1.693, 6.187, 9.115], [2.062, 2.992, 5.519], [9.553, 6.292, 5.928], [6.739, 4.906, 8.328], [4.602, 10.347, 5.964], [10.162, 10.208, 6.396], [0.714, 2.523, 7.706], [4.682, 3.587, 5.082], [3.867, 2.398, 7.425], [8.179, 9.126, 12.501], [2.001, 1.504, 12.13], [0.279, 1.008, 5.599], [8.721, 2.022, 8.938], [8.532, 8.665, 9.243], [3.622, 2.554, 5.805], [1.695, 7.66, 9.839], [4.547, 1.298, 11.892], [6.925, 8.457, 11.663], [6.201, 0.14, 6.131], [4.479, 6.776, 8.798], [9.023, 5.425, 13.388], [0.595, 1.423, 10.08], [4.22, 1.172, 8.451], [3.235, 1.191, 9.696], [7.399, 4.626, 5.194], [4.439, 8.884, 5.256], [8.222, 4.952, 7.641], [5.248, 6.187, 5.16], [5.827, 1.399, 8.843], [1.017, 6.368, 7.636], [5.783, 4.693, 5.577], [9.318, 7.638, 8.264], [10.296, 5.796, 12.403], [0.76, 4.672, 11.691], [2.865, 9.688, 11.278], [3.163, 0.774, 11.263], [9.944, 0.644, 12.286], [8.778, 4.847, 6.094], [5.978, 9.744, 11.347], [7.301, 9.563, 6.634], [8.658, 9.953, 5.855], [10.481, 3.247, 11.806], [6.19, 7.36, 12.534], [10.303, 7.266, 7.02], [7.14, 1.638, 11.014], [10.142, 0.188, 7.95], [4.367, 7.405, 7.325], [7.16, 2.169, 9.481], [7.586, 9.566, 8.236], [0.325, 8.695, 6.366], [10.347, 1.604, 8.718], [0.586, 2.57, 6.091], [4.738, 5.052, 13.091], [6.732, 8.081, 6.231], [9.56, 9.406, 10.307], [4.257, 7.801, 10.053], [8.77, 9.436, 23.904], [5.271, 6.713, 24.103], [1.771, 8.187, 25.488], [9.143, 4.765, 19.714], [3.512, 1.791, 25.912], [0.017, 0.351, 24.382], [5.264, 4.184, 23.906], [0.017, 5.6, 24.389], [8.001, 1.442, 15.538], [5.273, 8.186, 25.493], [5.05, 7.402, 20.246], [3.552, 10.245, 22.199], [7.018, 0.349, 24.39], [4.169, 3.377, 15.105], [7.016, 1.789, 25.918], [1.734, 4.572, 20.697], [0.021, 9.482, 25.856], [1.768, 6.712, 24.101], [7.257, 5.512, 22.32], [8.109, 9.397, 19.344], [1.767, 1.463, 24.096], [6.279, 9.731, 19.744], [8.765, 2.936, 25.493], [1.761, 9.846, 21.139], [3.516, 6.131, 22.345], [5.037, 8.263, 17.359], [6.337, 3.463, 19.335], [6.444, 0.636, 22.232], [1.765, 2.935, 25.49], [7.024, 9.482, 25.866], [8.852, 9.669, 21.141], [2.605, 8.375, 17.227], [3.52, 7.043, 25.912], [0.235, 0.86, 16.78], [2.323, 3.342, 18.359], [5.446, 6.179, 21.704], [8.968, 7.723, 15.929], [5.869, 3.018, 16.199], [0.017, 1.788, 25.914], [3.518, 5.6, 24.387], [8.77, 6.713, 24.102], [5.438, 9.578, 21.536], [1.609, 2.454, 21.987], [8.767, 1.466, 24.1], [1.609, 6.405, 21.697], [10.212, 5.864, 22.272], [3.523, 9.485, 25.864], [0.022, 7.04, 25.917], [6.633, 5.434, 18.805], [8.833, 7.993, 22.06], [5.276, 9.433, 23.907], [5.268, 1.462, 24.104], [0.658, 0.617, 22.161], [8.772, 8.186, 25.49], [7.018, 5.598, 24.391], [0.67, 8.219, 21.726], [4.988, 1.876, 20.103], [3.518, 0.349, 24.386], [7.008, 4.231, 25.867], [1.774, 9.434, 23.903], [7.339, 2.994, 21.057], [5.265, 2.937, 25.492], [3.419, 9.395, 19.809], [8.913, 5.826, 16.824], [5.397, 2.494, 22.044], [8.759, 4.185, 23.909], [7.022, 7.039, 25.918], [1.765, 4.184, 23.907], [8.841, 4.236, 21.671], [0.01, 4.231, 25.863], [3.514, 4.234, 25.864], [8.329, 6.679, 14.211], [2.884, 0.605, 17.622], [2.152, 5.172, 18.862], [10.278, 3.069, 22.059], [8.159, 7.943, 17.836], [7.739, 9.202, 15.463], [6.534, 0.03, 15.039], [2.979, 6.479, 14.777], [5.188, 4.375, 20.891], [6.655, 4.457, 15.092], [3.418, 1.89, 18.817], [9.04, 1.729, 17.038], [0.07, 4.802, 16.046], [2.096, 4.479, 12.6], [0.222, 8.716, 12.786], [7.432, 2.931, 17.696], [1.469, 7.686, 13.797], [3.536, 2.614, 22.475], [6.328, 5.79, 13.741], [2.241, 1.494, 20.273], [8.329, 6.093, 18.668], [2.203, 6.98, 19.854], [0.296, 6.736, 15.02], [3.864, 7.862, 18.814], [4.976, 9.416, 14.764], [9.582, 4.359, 14.474], [6.576, 0.871, 13.382], [6.736, 8.054, 22.134], [10.027, 3.364, 17.079], [8.567, 7.312, 20.169], [0.824, 5.691, 17.708], [4.828, 3.124, 17.946], [10.473, 8.797, 16.589], [0.781, 9.743, 19.212], [3.186, 4.635, 14.166], [2.402, 8.929, 14.727], [8.578, 0.569, 18.404], [1.697, 4.23, 15.38], [3.721, 5.921, 18.18], [5.571, 1.04, 16.251], [4.103, 8.038, 15.677], [1.251, 9.853, 17.459], [5.461, 6.847, 15.171]]}, "structure_after_r2SCAN": {"cell_angstrom": [10.5, 10.5, 31.0], "elements": "O Si O O Si O O O Si O O O Si Si O O Si O O Si Si Si O O O O O O O Si Si O O Si O Si Si O Si O O O O O O O Si O O Si O Si O Si O Si O O O Si O O O Si O O Si Si O O O O O O Hf O O Hf O Hf O Hf O O Hf O O O O O O Hf O O Hf Hf O O Hf O Hf O O O O O O Hf Hf Hf O Hf O Hf Hf O Hf O O O O Hf O O O Hf Hf O O Hf O O O Hf O O Hf O O O Hf O O O O Ta O O O Ta O O O Ta Ta Ta O O O Ta O Ta O Ta O O Ta O O O O O O O O O O Ta O O O O O Ta Ta O", "tags": "111010011110011110000000011011011100110100001000111110100110100100001011222122221211212122112121111122112111112221121122112212211222121112221221111111111111111111111111111111111111111111", "positions_angstrom": [[7.816, 4.988, 12.628], [9.683, 9.603, 11.93], [5.984, 6.178, 8.97], [5.727, 4.44, 7.17], [2.905, 8.148, 10.846], [9.86, 3.636, 5.77], [4.069, 10.345, 7.509], [7.568, 7.912, 10.27], [0.495, 1.741, 11.658], [6.824, 3.753, 9.448], [2.647, 7.325, 12.23], [3.89, 1.062, 5.166], [5.192, 7.603, 5.954], [6.114, 0.804, 11.861], [1.036, 5.119, 10.15], [3.246, 5.719, 8.915], [1.702, 6.195, 9.112], [2.062, 2.992, 5.519], [9.553, 6.292, 5.928], [6.739, 4.906, 8.328], [4.602, 10.347, 5.964], [10.162, 10.208, 6.396], [0.714, 2.523, 7.706], [4.682, 3.587, 5.082], [3.867, 2.398, 7.425], [8.25, 9.141, 12.505], [2.031, 1.513, 12.125], [0.279, 1.008, 5.599], [8.722, 2.028, 8.911], [8.553, 8.68, 9.24], [3.622, 2.554, 5.805], [1.712, 7.671, 9.83], [4.578, 1.298, 11.895], [6.988, 8.489, 11.669], [6.201, 0.14, 6.131], [4.479, 6.776, 8.798], [9.13, 5.477, 13.419], [0.592, 1.449, 10.084], [4.22, 1.172, 8.451], [3.246, 1.199, 9.701], [7.399, 4.626, 5.194], [4.439, 8.884, 5.256], [8.222, 4.952, 7.641], [5.248, 6.187, 5.16], [5.828, 1.402, 8.832], [1.017, 6.368, 7.636], [5.783, 4.693, 5.577], [9.318, 7.638, 8.264], [10.389, 5.831, 12.415], [0.828, 4.691, 11.705], [2.885, 9.698, 11.274], [3.193, 0.781, 11.265], [9.981, 0.664, 12.293], [8.778, 4.847, 6.094], [6.034, 9.769, 11.371], [7.301, 9.563, 6.634], [8.658, 9.953, 5.855], [10.538, 3.274, 11.832], [6.255, 7.391, 12.536], [10.303, 7.266, 7.02], [7.164, 1.65, 10.989], [10.142, 0.188, 7.95], [4.367, 7.405, 7.325], [7.164, 2.172, 9.458], [7.586, 9.566, 8.236], [0.325, 8.695, 6.366], [10.347, 1.604, 8.718], [0.586, 2.57, 6.091], [4.843, 5.101, 13.099], [6.732, 8.081, 6.231], [9.597, 9.419, 10.298], [4.277, 7.823, 10.034], [8.873, 9.606, 23.894], [5.374, 6.883, 24.093], [1.875, 8.357, 25.479], [9.309, 4.943, 19.711], [3.616, 1.961, 25.903], [0.121, 0.521, 24.373], [5.367, 4.354, 23.897], [0.121, 5.77, 24.38], [8.15, 1.525, 15.522], [5.376, 8.356, 25.484], [5.167, 7.563, 20.243], [3.651, 10.432, 22.196], [7.122, 0.519, 24.38], [4.255, 3.425, 15.084], [7.12, 1.959, 25.908], [1.834, 4.745, 20.692], [0.124, 9.652, 25.846], [1.872, 6.882, 24.091], [7.377, 5.687, 22.308], [8.275, 9.555, 19.357], [1.871, 1.633, 24.087], [6.441, 9.892, 19.726], [8.868, 3.106, 25.484], [1.876, 10.032, 21.106], [3.627, 6.3, 22.335], [5.171, 8.37, 17.348], [6.444, 3.617, 19.317], [6.533, 0.798, 22.214], [1.868, 3.105, 25.48], [7.127, 9.652, 25.856], [9.007, 9.81, 21.15], [2.746, 8.537, 17.216], [3.624, 7.213, 25.903], [0.351, 1.011, 16.731], [2.444, 3.508, 18.367], [5.554, 6.344, 21.698], [9.128, 7.84, 15.912], [5.945, 3.096, 16.192], [0.12, 1.958, 25.904], [3.622, 5.77, 24.378], [8.873, 6.883, 24.092], [5.535, 9.748, 21.49], [1.707, 2.627, 21.977], [8.871, 1.636, 24.091], [1.719, 6.573, 21.687], [10.312, 6.051, 22.262], [3.626, 9.655, 25.855], [0.125, 7.21, 25.907], [6.769, 5.58, 18.783], [8.911, 8.136, 22.067], [5.379, 9.604, 23.898], [5.372, 1.632, 24.094], [0.777, 0.784, 22.143], [8.875, 8.356, 25.481], [7.121, 5.768, 24.381], [0.832, 8.39, 21.693], [5.084, 2.039, 20.1], [3.621, 0.519, 24.377], [7.112, 4.401, 25.858], [1.878, 9.604, 23.894], [7.449, 3.168, 21.041], [5.368, 3.107, 25.483], [3.587, 9.56, 19.82], [9.028, 5.953, 16.817], [5.493, 2.664, 22.038], [8.862, 4.356, 23.9], [7.126, 7.209, 25.909], [1.868, 4.354, 23.897], [8.95, 4.408, 21.654], [0.114, 4.401, 25.854], [3.617, 4.404, 25.855], [8.445, 6.745, 14.221], [2.995, 0.769, 17.603], [2.264, 5.34, 18.853], [10.38, 3.246, 22.084], [8.399, 8.108, 17.837], [7.868, 9.279, 15.441], [6.69, 0.135, 15.032], [3.106, 6.554, 14.746], [5.306, 4.552, 20.872], [6.75, 4.522, 15.105], [3.524, 2.046, 18.812], [9.162, 1.874, 17.036], [0.192, 4.92, 16.072], [2.18, 4.502, 12.592], [0.314, 8.757, 12.766], [7.526, 3.043, 17.683], [1.594, 7.764, 13.789], [3.636, 2.792, 22.463], [6.433, 5.842, 13.742], [2.329, 1.658, 20.253], [8.462, 6.247, 18.666], [2.326, 7.141, 19.834], [0.429, 6.805, 15.009], [3.983, 8.014, 18.801], [5.132, 9.502, 14.758], [9.698, 4.426, 14.517], [6.652, 0.964, 13.37], [6.831, 8.234, 22.133], [10.151, 3.501, 17.143], [8.628, 7.465, 20.186], [0.941, 5.87, 17.696], [4.931, 3.277, 17.934], [10.656, 8.95, 16.453], [0.896, 9.877, 19.144], [3.277, 4.696, 14.153], [2.56, 9.016, 14.673], [8.751, 0.733, 18.424], [1.822, 4.342, 15.419], [3.844, 6.071, 18.174], [5.717, 1.116, 16.264], [4.253, 8.137, 15.656], [1.384, 10.016, 17.4], [5.592, 6.929, 15.169]]}, "run_times": ["melt and quench of 2 cells with the learned potential PET-MAD, 64 runs (186 atoms): 2,757 to 5,511 s each on 4 vCPUs (AMD EPYC, Intel Xeon).", "r²SCAN relaxation, 128 runs (186 atoms): 140 to 1,916 s each on 16 vCPUs (AMD EPYC, Intel Xeon).", "HSE06 single point, 4 runs (186 atoms): 699 to 1,373 s each on 16 vCPUs (AMD EPYC, Intel Xeon)."]}